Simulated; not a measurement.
{"formula": "MnScSe3", "space_group": "C2/m", "property": "effective masses", "method": {"name": "r²SCAN without spin–orbit coupling or phonons, as the bare bands' conductivity masses, averaged over each edge's carriers at 300 K", "program": "The DFT code and BoltzTraP2 26.3.1", "known_error": "We have no test on magnets, whose masses depend strongly on the functional."}, "notes": ["A carrier's mass is the harmonic mean over directions.", "The distance to the next band is the least at one k-point, among the states within 0.1 eV of the edge.", "The moments are held in their order, which a real crystal may have lost at 300 K. Another order, even of nearly the same energy, can halve or double a heavy mass.", "Coordinates of k are in the reciprocal axes of the conventional cell.", "The remaining notes are on the crystal's structure and ground state.", "r²SCAN can choose the wrong magnetic order, or give one to a crystal that really has none."], "caution": "Some of these results are doubtful; see the notes after them.", "structure": {"cell": {"a": 6.678, "b": 11.383, "c": 6.596, "beta": 113.07}, "sites": [["Mn", "4g", 0, 0.1617, 0], ["Sc", "4h", 0, 0.3359, 0.5], ["Se", "4i", 0.2083, 0, 0.2622], ["Se", "8j", 0.2272, 0.3216, 0.2357]], "relaxed_in": "r²SCAN", "starting_structure": "a calculated one from the Alexandria database"}, "values": {"electron_mass_mₑ": 0.99, "electron_masses_by_direction_mₑ": {"at 8° from the normal to the ab plane": 0.59, "along b": 0.89, "at 8° from a": 4.8}, "electron_density_of_states_mass_mₑ": 1.3, "effective_density_of_conduction_states_at_300_K_per_cm3": 3.9e+19, "conduction_bottom_at": "zone-boundary point k = (0, 1, 0.5)", "distance_to_the_next_conduction_band_of_its_spin_eV": 1.27, "hole_mass_mₑ": 0.58, "hole_masses_by_direction_mₑ": {"at 4° from c": 0.36, "along b": 0.7, "at 4° from the normal to the bc plane": 1.0}, "hole_density_of_states_mass_mₑ": 0.56, "effective_density_of_valence_states_at_300_K_per_cm3": 1.1e+19, "valence_top_at": "Γ", "distance_to_the_next_valence_band_of_its_spin_eV": 0.12}, "ground_state": {"method": "r²SCAN", "program": "dft", "energy_above_hull_meV_per_atom": 99, "magnetic_order": "antiferromagnetic"}, "notes_on_the_results": {"notes": ["The gap of these bands, 0.16 eV, is well under HSE06's, 0.29, but HSE06 can overstate the gaps of such compounds, so either may be the nearer.", "The real crystal may be a metal, without these band edges.", "The remaining notes are on the crystal's structure and ground state.", "Calculated moments can open a gap as narrow as this crystal's in one that is really a metal, as r²SCAN's do in TaSe₂, though a real gap may also be wider."]}, "run_times": {"this_property": ["r²SCAN single point with band energies, 5 runs (10 atoms, 180 k-points, spin-polarised): from 21 s (bands at 77 k-points) to 71 s (bands at 320 k-points) on 16 vCPUs, summing to 4.3 min.", "BoltzTraP2, band interpolation and Boltzmann transport (10 atoms, 8 bands, 590 irreducible k-points): 7 s on 4 vCPUs (Intel Xeon).", "Together these used 69 vCPU-minutes."]}}